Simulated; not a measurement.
{"formula": "HgCd7Te8", "space_group": "F-43m", "property": "point defect", "of": {"defect": "Te vacancy", "site": ["Te", "16e", 0.8747, 0.8747, 0.8747]}, "method": {"name": "r²SCAN+rVV10 supercell at one k-point, searched from several starting structures in PBEsol, corrected for its size, and set against HSE06's band edges, with the energies of the states that are stable or nearly so from a larger supercell of 128 atoms", "program": "VASP 6.6.1, with our DFT code for the band edges and the permittivity, and pydefect 0.10.1 for the correction", "known_error": "Seven anion vacancies' levels were 0.6 eV from measured ones on average; formation energies were 0.5 eV off for Schottky and Frenkel pairs, nearly all in halides, and a like calculation of neutral oxygen vacancies was 0.8 eV off; those tests had no larger supercell."}, "notes": ["Only the nearest neighbours are listed, so longer bonds may be left out. An element's sites are numbered in the order in which the structure lists them.", "The remaining notes are on the crystal's structure and ground state.", "Without spin–orbit coupling, a narrow gap in r²SCAN+rVV10 of a compound of Sb, Te, Hg or Tl can be too wide as well as too narrow.", "With spin–orbit coupling a gap in r²SCAN+rVV10 is usually too narrow, so it needn't be nearer the real one than the gap without."], "caution": "Some of these results are doubtful; see the notes after them.", "values": {"host_band_gap_eV": 1.28, "stable_charges": [2, 0], "further_charges_may_be_stable": true, "transition_levels": [{"charges": "+2/0", "above_valence_band_eV": 0.49, "below_conduction_band_eV": 0.79}], "formation_energy_with_fermi_level_at_valence_band_top_eV": {"+2": 0.81, "0": 1.79}, "formation_energy_with_fermi_level_in_mid_gap_eV": 1.79, "growth_for_these_energies": {"favours_the_defect": "most", "chemical_potentials_from_elements_at_0_K_eV": {"Te": -0.32}, "in_equilibrium_with": ["elemental Hg", "solid HgTe from the Materials Project"]}, "opposite_growth": {"chemical_potentials_from_elements_at_0_K_eV": {"Te": 0.0}, "in_equilibrium_with": ["elemental Te"], "adds_to_formation_energy_eV": 0.32}}, "structure": {"cell": {"a": 13.037}, "sites": [["Hg", "4a", 0, 0, 0], ["Cd", "4b", 0.5, 0.5, 0.5], ["Cd", "24g", 0.0003, 0.25, 0.25], ["Te", "16e", 0.375, 0.375, 0.375], ["Te", "16e", 0.8747, 0.8747, 0.8747]], "relaxed_in": "r²SCAN+rVV10", "starting_structure": "an ordered model of a disordered alloy, made by putting other elements into a structure from the Materials Project or the Crystallography Open Database and relaxing it with the learned potential PET-OMat"}, "ground_state": {"method": "r²SCAN+rVV10", "program": "our DFT code", "energy_above_hull_meV_per_atom": 2, "magnetic_order": "none"}, "notes_on_the_results": {"notes": ["Charges from +2 to 0 were calculated, in a supercell of 64 atoms whose images lie 13.0 Å apart. There, at one mean-value k-point, away from Γ, VASP relaxed 15 defect structures with PBEsol, and then, with r²SCAN+rVV10, the best at each charge that the defect held. A relaxation stops, often at its first step in the second functional, once it is predicted to gain under 4 meV more in the first or 8 meV in the second, and that gain is counted. One that runs out of steps may have up to 50 meV left. The size correction (after Kumagai and Oba) uses a static permittivity of 11.7. Each of two sites of Te had its own search through the charges. The numbers here are for the site Te2, on which the defect costs least in r²SCAN+rVV10, to within 0.1 eV, in mid-gap.", "Aligned by the mean electrostatic potential, HSE06's valence-band top lies 0.22 eV below r²SCAN+rVV10's, and its conduction-band bottom 0.21 eV above r²SCAN+rVV10's, whose gap is 0.85 eV with the supercell's settings. These values leave out spin–orbit coupling, which narrows the ground state's gap by 0.25 eV. Unless it is said below, a deep level stays put while those edges move, so its depth changes by that edge's shift.", "With r²SCAN+rVV10, VASP also relaxed the states that are stable or nearly so in a larger supercell, of 128 atoms whose images lie 18.4 Å apart, and corrected them likewise. That changed their energies by +0.03 eV at +2 and +0.05 eV at 0. The results include those changes, while the structures and any other state's energy are the first cell's. Counting from the valence-band top, the first cell alone gave (+2/0) at 0.48 eV.", "The level (+2/0) takes more than one electron at once, and there the charge +1 lies at most 0.49 eV higher (which is what a free hole adds to the charge of 0), so the size of any negative U isn't known.", "At a charge of +2, its 3 nearest Cd (at first 2.82 Å away) move about 0.65 Å outwards, and its nearest Hg (at first 2.83 Å away) moves about 0.7 Å outwards. At a charge of 0, one Hg atom nearby moves 2.0 Å towards the site, and then has 1 Cd at 2.91 Å and 2 Te at 3.43 to 3.49 Å.", "These energies put the crystal 2 meV per atom above its competing phases of other formulas, which is within the functional's error, so it is taken as level with them, which narrows the chemical potentials' range or fixes them.", "No run was made at a negative charge, since the search stops where PBEsol shows no level of the defect's own for more electrons, so such a state isn't ruled out.", "The levels on the other site are only for information, and are from r²SCAN+rVV10's energies in the first supercell, counted from HSE06's valence-band top. On Te1 it costs 0.58 eV more in mid-gap, and has (+2/0) at 0.69 eV.", "The remaining notes are on the crystal's structure and ground state.", "The ground state's band edges weren't searched for again with spin–orbit coupling, so its gap with that may be too wide."]}, "run_times": {"this_property": ["Our DFT code, r²SCAN single point, 2 runs (16 atoms): 5 s (16 k-points) and 16 s (4×4×4 k-mesh) on 4 vCPUs (AMD EPYC).", "Our DFT code, r²SCAN single point with band energies (16 atoms, 4×4×4 k-mesh, bands at 20 k-points): 15 s on 16 vCPUs (AMD EPYC).", "Our DFT code, r²SCAN single point with band energies, 2 runs (16 atoms, 4×4×4 k-mesh): 23 s (bands at 2 k-points) and 26 s (bands at 4 k-points) on 4 vCPUs (AMD EPYC).", "Our DFT code, HSE06 single point with band energies (16 atoms, 3×3×3 k-mesh, bands at 1 k-point): 93 s on 16 vCPUs (AMD EPYC).", "Our DFT code, r²SCAN DFPT Γ-point phonons, permittivity and Born charges with their ground state (16 atoms, 4×4×4 k-mesh, further k-points of its own for the field's response): 3.0 min on 16 vCPUs (AMD EPYC).", "pydefect, finite-size charge corrections, 13 runs: 2 to 4 s each on 4 vCPUs, summing to 35 s.", "Its runs, timed or not, include those on the perfect crystal, and any on an element, but not those behind its hull of competing phases."]}}